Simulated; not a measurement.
{"formula": "NaPbPdO4", "space_group": "C2/c", "property": "band gap", "method": {"name": "HSE06, without phonons or spin–orbit coupling", "program": "dft", "known_error": "In our one test on a magnet of a 4d or 5d metal HSE06's gap was about 2 eV wider than the measured one, and in 44 magnetic insulators of 3d metals it missed by 0.7 eV on average."}, "notes": ["Whether the gap is direct is judged in the zone of the magnetic cell, which is twice as large as the crystal's primitive cell and folds its bands.", "Spin–orbit coupling, which is left out, may narrow this gap.", "In our tests on 186 insulators with lead, it took 0.3 eV off the gap in the median, and up to 1.4.", "The remaining notes are on the crystal's structure and ground state.", "r²SCAN can choose the wrong magnetic order, or give one to a crystal that really has none."], "caution": "Some of these results are doubtful; see the notes after them.", "values": {"band_gap_eV": 1.68, "gap_type": "indirect", "least_direct_gap_eV": 1.72, "band_gap_with_spin_orbit_eV": null, "sizes_of_the_largest_moments_within_atomic_spheres_μB": {"Pd": 0.56, "O": 0.17}}, "structure": {"cell": {"a": 9.195, "b": 8.87, "c": 6.646, "beta": 133.14}, "sites": [["Na", "4e", 0, 0.3682, 0.25], ["Pb", "4c", 0.25, 0.25, 0], ["Pd", "4a", 0, 0, 0], ["O", "8f", 0.011, 0.2284, 0.5397], ["O", "8f", 0.2113, 0.0086, 0.9824]], "relaxed_in": "r²SCAN", "starting_structure": "a calculated one from the Alexandria database"}, "ground_state": {"method": "r²SCAN", "program": "dft", "energy_above_hull_meV_per_atom": 54, "band_gap_eV": 0.52, "band_gap_with_spin_orbit_eV": 0.51, "magnetic_order": "antiferromagnetic"}, "notes_on_the_results": {"notes": ["HSE06 can hold up moments and open a false gap in a compound of a 4d or 5d metal that is really a metal, as many ruthenates and molybdates are.", "HSE06 with spin–orbit coupling isn't set up here for magnets. The change that the coupling makes in r²SCAN would leave a gap of 1.67 eV, but what it does to this partly filled shell there needn't hold in HSE06.", "The remaining notes are on the crystal's structure and ground state.", "The crystal's relaxation began in space group Imma with 14 atoms in the primitive cell, and didn't keep that symmetry."]}, "run_times": {"this_property": ["HSE06 single point with band energies (28 atoms, 30 k-points, bands at 5 k-points, spin-polarised): 2.8 min on 16 vCPUs (Intel Xeon)."]}}